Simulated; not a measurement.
{"formula": "C17H12N2O4", "space_group": "P-1", "property": "orbital make-up of the electronic states", "method": {"name": "r²SCAN+rVV10, with Löwdin's projections of the states", "program": "our DFT code", "known_error": "In our tests on 61 crystals, our DFT code and VASP agreed within 0.05 eV on a centre and 1 point on a share nine times in ten, but another choice of orbitals often changes a share by 10 to 60% of itself, and typically moves a centre by 0.1 eV, or by 0.3 for an early metal's d and 0.7 for a metal's p."}, "notes": ["Our DFT code projects the states on free atoms' orbitals, made orthogonal by Löwdin's method, and our own script averages over energy, so counts and shares are approximate.", "A shell's centre is the mean energy of the middle 80% of its filled states, over all its element's atoms, and its marks are the means around their 10% and 90% points. Its count includes its share of the bonds, so a formally empty shell has one too.", "What a shell has below the lowest energy that is counted, as in the 2s bands of N, O and F, is left out, so its count can be short.", "Energies are from the valence-band top, and states are counted down to −12 eV. A shell may have gaps between its marks, so its centre is a mean and needn't be a level. Weight in a distant band can pull a mark far out, and the centre too.", "The shares of the highest filled and the lowest empty state are means over any states that are degenerate with them. Those within 0.3 eV can differ, since a flatter band nearby can outweigh that state.", "The rest of the states lies in shells that aren't named, such as most elements' outer s, or in no orbital, as between the atoms.", "The remaining notes are on the crystal's structure and ground state.", "In a crystal of molecules, the gap in r²SCAN+rVV10 was typically 35 to 45% narrower than by G₀W₀ in our tests."], "structure": {"cell": {"a": 7.549, "b": 8.032, "c": 12.155, "alpha": 95.17, "beta": 104.26, "gamma": 103.63}, "sites": [["C", "2i", 0.0148, 0.236, 0.0149], ["C", "2i", 0.0292, 0.1718, 0.8218], ["C", "2i", 0.0676, 0.7789, 0.1028], ["C", "2i", 0.1889, 0.2029, 0.0582], ["C", "2i", 0.2043, 0.139, 0.8641], ["C", "2i", 0.2357, 0.884, 0.5627], ["C", "2i", 0.2326, 0.4112, 0.5825], ["C", "2i", 0.2636, 0.7663, 0.1549], ["C", "2i", 0.2726, 0.4758, 0.6969], ["C", "2i", 0.2844, 0.155, 0.9819], ["C", "2i", 0.3227, 0.2625, 0.4251], ["C", "2i", 0.3591, 0.3357, 0.5412], ["C", "2i", 0.3781, 0.8093, 0.5242], ["C", "2i", 0.4344, 0.6049, 0.2647], ["C", "2i", 0.4412, 0.467, 0.7747], ["C", "2i", 0.4521, 0.1898, 0.393], ["C", "2i", 0.4686, 0.6727, 0.3817], ["H", "2i", 0.0348, 0.8406, 0.2698], ["H", "2i", 0.1025, 0.4163, 0.522], ["H", "2i", 0.1205, 0.8884, 0.4897], ["H", "2i", 0.1774, 0.8058, 0.6213], ["H", "2i", 0.1749, 0.5328, 0.7288], ["H", "2i", 0.1929, 0.2651, 0.3633], ["H", "2i", 0.2472, 0.2164, 0.1501], ["H", "2i", 0.2802, 0.1016, 0.8055], ["H", "2i", 0.3035, 0.0143, 0.6111], ["H", "2i", 0.4213, 0.1304, 0.0146], ["H", "2i", 0.429, 0.1302, 0.3052], ["H", "2i", 0.4715, 0.5142, 0.8655], ["O", "2i", 0.028, 0.7289, 0.804], ["O", "2i", 0.2236, 0.6593, 0.9434], ["O", "2i", 0.2646, 0.6115, 0.1887], ["O", "2i", 0.402, 0.8874, 0.1731], ["N", "2i", 0.085, 0.7137, 0.9051], ["N", "2i", 0.3397, 0.7438, 0.4148]], "relaxed_in": "r²SCAN+rVV10", "starting_structure": "a measured one from the Crystallography Open Database"}, "values": {"filled_shells": {"C 2p": {"electrons_per_atom": 2.7, "centre_eV": -4.85, "lower_mark_eV": -9.5, "upper_mark_eV": -1.1}, "H 1s": {"electrons_per_atom": 0.7, "centre_eV": -5.46, "lower_mark_eV": -9.6, "upper_mark_eV": -3.3}, "O 2p": {"electrons_per_atom": 4.4, "centre_eV": -4.2, "lower_mark_eV": -8.7, "upper_mark_eV": -1.6}, "N 2p": {"electrons_per_atom": 2.7, "centre_eV": -5.05, "lower_mark_eV": -9.1, "upper_mark_eV": -0.6}}, "shares_within_0.3_eV_of_the_valence_band_top_percent": {"C 2p": 83, "N 2p": 12, "O 2p": 3, "H 1s": 1, "the rest": 2}, "shares_within_0.3_eV_of_the_conduction_band_bottom_percent": {"O 2p": 43, "C 2p": 28, "N 2p": 26, "the rest": 3}, "shares_of_the_highest_filled_state_percent": {"C 2p": 82, "N 2p": 13, "O 2p": 2, "H 1s": 2, "the rest": 1}, "shares_of_the_lowest_empty_state_percent": {"O 2p": 41, "C 2p": 29, "N 2p": 27, "the rest": 3}}, "ground_state": {"method": "r²SCAN+rVV10", "program": "our DFT code", "energy_above_hull_meV_per_atom": 322, "magnetic_order": "none"}, "notes_on_the_results": {"notes": ["The remaining notes are on the crystal's structure and ground state.", "Its volume ends 5% smaller than in the measured structure from which it began. The calculation leaves out thermal and zero-point expansion."]}, "run_times": {"this_property": ["Our DFT code, r²SCAN+rVV10 single point with density of states (70 atoms, 48 k-points, 320-point k-mesh for the density of states): 4.8 min on 16 vCPUs (Intel Xeon)."]}}